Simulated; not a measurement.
{"formula": "Mg5Bi2", "space_group": "C2/c", "property": "Bader charges", "method": {"name": "r²SCAN+rVV10, with Bader's analysis of the density", "program": "our DFT code", "known_error": "In our tests on over 100 crystals, our DFT code's and VASP's mean charges of an element differed by 0.01 e in the median, and by about 0.3 e at most, in perchlorates, where our DFT code's match a calculation with all the electrons."}, "notes": ["Sites are numbered by element in the order of the structure's list, and are given only where an element's atoms differ by 0.05 e or more.", "A Bader charge is not an oxidation state: in a salt it's usually smaller, and in an alloy it also counts how the atoms share the space.", "Our own script averages the atoms' charges, and gives any maximum of the density on a bond between two like atoms of a non-metal or metalloid to those atoms.", "Electrons between the atoms, as in an electride, count as an atom's unless the density has a maximum there.", "The values leave out spin–orbit coupling."], "values": {"mean_charges_e": {"Mg": 0.9, "Bi": -2.25}, "charges_of_unlike_sites_e": {"Mg1": 1.22, "Mg2": 1.22, "Mg3": 0.42}, "mean_basin_volumes_Å3": {"Mg": 13.8, "Bi": 53.0}}, "structure": {"cell": {"a": 16.26, "b": 5.546, "c": 7.775, "beta": 90.58}, "sites": [["Mg", "4e", 0, 0.188, 0.25], ["Mg", "8f", 0.1525, 0.1782, 0.9691], ["Mg", "8f", 0.2206, 0.3511, 0.3181], ["Bi", "8f", 0.0927, 0.3046, 0.5967]], "relaxed_in": "r²SCAN+rVV10", "starting_structure": "a calculated one from the Alexandria database"}, "ground_state": {"method": "r²SCAN+rVV10", "program": "our DFT code", "energy_above_hull_meV_per_atom": 146, "magnetic_order": "none"}, "run_times": {"this_property": ["Our DFT code, r²SCAN+rVV10 single point with Bader charges (14 atoms, 270 k-points): 12 s on 16 vCPUs (AMD EPYC)."]}}